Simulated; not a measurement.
{"formula": "WMoS4", "space_group": "Amm2", "property": "point defect", "of": {"defect": "interstitial H"}, "method": {"name": "HSE06 supercell at one k-point, with the atoms held where r²SCAN+rVV10 left them after a search in PBEsol, and corrected for its size", "program": "VASP 6.6.1, with our DFT code for the band gap and the permittivities, and pydefect 0.10.1 for the correction", "known_error": "Hydrogen's levels were 0.09 eV from measured ones on average in eight semiconductors."}, "notes": ["Charges from +1 to −1 were calculated, in a supercell of 54 atoms whose images lie 9.5 Å apart. There, at one mean-value k-point, away from Γ, VASP relaxed 15 defect structures with PBEsol, and then, with r²SCAN+rVV10, the best at each charge that the defect held. A relaxation stops, often at its first step in the second functional, once it is predicted to gain under 4 meV more in the first or 8 meV in the second, and that gain is counted. One that runs out of steps may have up to 50 meV left. The size correction (after Kumagai and Oba) uses a static permittivity of 5.3 to 14.0 by axis.", "Only its likeliest places were calculated, so a lower one may have been missed. Only the nearest neighbours are listed, so longer bonds may be left out.", "The remaining notes are on the crystal's structure and ground state.", "The gap in r²SCAN+rVV10 is typically 20 to 30% too narrow, by our tests."], "caution": "The crystal's structure or ground state is in some doubt; see the notes after the results.", "structure": {"cell": {"a": 3.179, "b": 12.642, "c": 5.488}, "sites": [["W", "2a", 0, 0, 0], ["Mo", "2b", 0.5, 0, 0.4978], ["S", "4d", 0, 0.1233, 0.3319], ["S", "4e", 0.5, 0.1231, 0.8329]], "relaxed_in": "r²SCAN+rVV10", "starting_structure": "a calculated one from the Open Quantum Materials Database"}, "values": {"host_band_gap_eV": 1.53, "stable_charges": [1, 0, -1], "transition_levels": [{"charges": "+1/0", "above_valence_band_eV": 0.95, "below_conduction_band_eV": 0.58}, {"charges": "0/-1", "above_valence_band_eV": 1.31, "below_conduction_band_eV": 0.22}]}, "ground_state": {"method": "r²SCAN+rVV10", "program": "our DFT code", "energy_above_hull_meV_per_atom": 3, "magnetic_order": "none"}, "notes_on_the_results": {"notes": ["VASP then ran HSE06 on four of the defect's structures and on the perfect cell, with the atoms held. Those are the states that were stable in r²SCAN or might become so, and the hybrid hasn't tested any other charge. The valence-band top is the perfect cell's highest level, moved by r²SCAN's step from its k-point to the true top, and the gap of 1.5 eV is HSE06's by our DFT code. These values leave out spin–orbit coupling, which narrows the ground state's gap by 0.04 eV.", "As the Fermi level rises through the gap, the defect's charge goes from +1 to 0, then −1. (+1/0) lies 0.95 eV above the valence-band top and 0.58 eV below the conduction-band bottom. (0/−1) lies 1.31 eV above the valence-band top and 0.22 eV below the conduction-band bottom.", "Counting from the valence-band top, the study from r²SCAN+rVV10's energies, in the same gap, has (+1/0) at 0.96 eV; (0/−1) at 1.22 eV.", "At a charge of +1, it has 2 Mo at 1.85 Å and 1 W at 1.87 Å. At a charge of 0, with one unpaired electron and 67% of the atoms' spin on one Mo, it has 1 S at 1.40 Å. At a charge of −1, it has 1 S at 1.42 Å.", "The remaining notes are on the crystal's structure and ground state.", "The crystal's relaxation moved far from the starting structure."]}, "run_times": {"this_property": ["Our DFT code, r²SCAN single point, 2 runs (6 atoms): 4 s (105 k-points) and 7 s (324 k-points) on 4 vCPUs (AMD EPYC).", "Our DFT code, r²SCAN single point with band energies, 4 runs (6 atoms): from 5 s (105 k-points, bands at 39 k-points) to 9 s (243 k-points, bands at 4 k-points) on 4 vCPUs (AMD EPYC), summing to 31 s.", "Our DFT code, HSE06 single point with band energies (6 atoms, 150 k-points, bands at 4 k-points): 50 s on 16 vCPUs (AMD EPYC).", "Our DFT code, r²SCAN DFPT Γ-point phonons, permittivity and Born charges with their ground state (6 atoms, 168 k-points, further k-points of its own for the field's response): 18 s on 16 vCPUs (AMD EPYC).", "pydefect, finite-size charge corrections, 24 runs: 2 to 5 s each on 4 vCPUs, summing to 66 s.", "Its runs, timed or not, include those on the perfect crystal, and the semilocal search for the defect's structures."]}}